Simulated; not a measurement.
{"property": "adsorption energy beyond DFT", "adsorbate": "AlMe3", "adsorbate_name": "trimethylaluminium", "adsorbate_formula": "C3H9Al", "surface": "Ru(0001), with a quarter layer of O in hcp hollows (2×2)", "series": ["Adsorption of the methylaluminium chlorides on Ru(0001), with a quarter layer of O in hcp hollows (2×2), changing the number of Cl", "Adsorption of compounds of Al on Ru(0001), with a quarter layer of O in hcp hollows (2×2), changing the ligands", "Adsorption of the compounds MMe3 on Ru(0001), with a quarter layer of O in hcp hollows (2×2), changing the central atom M", "Adsorption of AlMe3 on metals with adsorbed O, changing the metal, with its usual cover of O", "Adsorption of AlMe3 on the metals, nitrides and oxides that meet in selective deposition, changing the surface", "Adsorption of AlMe3 on Ru(0001), changing how the surface is ended"], "definition": "The energy of the slab with one adsorbate, less those of the relaxed clean slab and the free adsorbate, so that a negative one means binding. It has no zero-point, thermal or spin–orbit term.", "slab": "The slab was cut from the bulk crystal, with 4 atomic layers. The lowest 2 are held at the bulk's places. Its cell has 64 Ru and 4 O, and one adsorbate on one side, which is 0.99 per nm².", "structures": "A value beyond DFT is from single points on r²SCAN+rVV10's lattice and structures, and not at its own minimum. The structure with the adsorbate is the lowest found in which it stays whole, from poses that learned potentials proposed. Its Al is bonded to 1 O and 1 Ru of the surface; 2 of its C are each bonded to 1 Ru of the surface.", "methods": {"RPA": "Exact exchange and the RPA's correlation on PBEsol's orbitals, with PAW, cutoffs of 570 eV for the orbitals and 200 eV for the response, and the DFT code's own corrections for that cutoff and for the mesh. It takes the whole slab, without spin, in a cell 24 Å high, with a shifted 2×2 mesh, and the free adsorbate in a box. The slab has Fermi–Dirac smearing of 0.1 eV.", "the functionals": "Plane-wave PAW DFT, with a dipole correction and Gaussian smearing of 0.2 eV, extrapolated to none. r²SCAN+rVV10 relaxed the slabs at a cutoff of 570 eV with a shifted 2×2 mesh, and their energies are single points with a shifted 3×3 mesh. rev-vdW-DF2 and vdW-DF2 each relaxed the lowest structure and its references again, with no search of its own (so a looser form may be lower in it) and with the slab scaled to its own lattice, at 510 eV (570 for vdW-DF2). The free adsorbate is in a box, at Γ with 0.01 eV of smearing, relaxed from a conformer that the learned potential OrbMol chose. The DFT code's cutoffs are the middle of a smooth edge, and its single points have its search for lower electronic states. The slab's runs have no spin."}, "known_errors": {"beyond DFT": "This sort of face and adsorbate is unchecked against measurements. Against 16 measured energies of NH₃ and small organic molecules on Cu, Ag, Au and Pt, RPA erred by 0.12 eV (18%) on average, and missed our marks for changes between like cases; r²SCAN+rVV10 erred by 0.22 eV (31%) in the same cases. In tests of convergence alone, a finer mesh or a higher response cutoff moved the RPA by 0.01 eV (1%) on average.", "the functionals": "This sort of face wasn't checked against measurements. On others r²SCAN+rVV10 mostly bound small adsorbates too strongly, with mean errors of 23% for atoms, radicals and CO on bare metals, 31% for other molecules there and 41% on bare conducting compounds. Against the RPA on its own structures, on Cu, Ru, Mo and TiN, r²SCAN+rVV10 bound molecules more strongly by 0.42 eV on average (44%, in 38 cases), and atoms and radicals by 0.45 eV (12%, in 17). rev-vdW-DF2 did so by 21% and 13%. In 70 random cases, two searches that were at least as thorough as this one differed by over 0.05 eV in five (by up to 1.2 eV, or about 50%), and in a sixth only one of them found a minimum with the molecule whole. So a lower structure is missed in a few per cent or more. In 25 cases, 1.3 to 2 times the area moved the energy by 0.02 eV on average (1%), and 0.19 at most. On ten metallic faces two more held layers moved CO's and O's energies by 0.06 eV on average (2%), and by 0.13 at most."}, "notes": ["The energies count from a single molecule, but its vapour can be largely dimers or larger clusters, from which it would bind less strongly.", "In r²SCAN+rVV10 the search also met a lower product of a reaction, so the whole adsorbate is at best metastable."], "doubts": ["Some of these results are doubtful; see the notes after them."], "adsorption_energy_eV": {"RPA": -1.37, "r²SCAN+rVV10": -1.83}, "agreement": "All the methods agree on the sign.", "structure": {"about": "In Å, from the slab's nearest atom, with z along the outward normal.", "cell_ang": [[10.788, 0.0, 0.0], [-5.394, 9.343, 0.0], [0.0, 0.0, 28.0]], "adsorbate": ["Al -1.44 0.79 0.88", "C -3.16 2.06 1.02", "H -3.77 2.95 0.89", "H -2.46 2.40 1.80", "H -3.81 1.30 1.46", "C -1.61 -0.17 2.56", "H -2.51 -0.79 2.56", "H -1.68 0.49 3.44", "H -0.75 -0.84 2.72", "C 0.13 2.57 1.01", "H 1.19 2.79 1.14", "H -0.44 3.48 1.24", "H -0.04 1.87 1.86"], "nearest_atoms_of_the_slab": ["O 0.00 0.00 0.00", "Ru 0.00 1.85 -1.09", "Ru -2.72 1.72 -1.20", "O -2.71 4.87 -0.14", "Ru -4.15 4.02 -1.28", "O -5.42 0.15 -0.13", "Ru -1.43 -0.70 -1.31", "Ru -1.30 4.05 -1.29", "Ru 1.28 4.05 -1.30", "O 2.69 4.84 -0.13", "Ru -5.43 1.81 -1.27", "Ru 2.67 1.71 -1.36", "Ru -3.99 -0.67 -1.26", "Ru -6.68 4.00 -1.26", "Ru 1.42 -0.67 -1.28"]}, "notes_on_the_results": {"doubts": ["It counts as whole, but has 1 Al–C bond stretched by over 18%, and so has gone part of the way to a reaction."]}, "run_times": ["the RPA on PBEsol's orbitals, in the DFT code (81 atoms): 193 s on one H200.", "the RPA on PBEsol's orbitals, in the DFT code (68 atoms): 197 s on one H100.", "the RPA on PBEsol's orbitals, for the free adsorbate, in the DFT code (13 atoms): 27 s on one H100."]}